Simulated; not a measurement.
{"formula": "FeScF6", "space_group": "R-3", "property": "altermagnetism and spin splitting", "method": {"name": "r²SCAN+U (U = 2.5 eV on Fe)", "program": "dft", "known_error": "Its classing of a given order agreed with a second analysis for all 137 antiferromagnets in our tests, so it is as sure as the calculated order and structure."}, "notes": ["The remaining notes are on the crystal's structure and ground state.", "In our tests on five chlorides and bromides, the gap in r²SCAN with a U was up to 1.5 eV too narrow. We have tested no fluoride, whose gap may be several eV too narrow.", "r²SCAN+U can choose the wrong magnetic order, or give one to a crystal that really has none."], "structure": {"cell": {"a": 5.321, "c": 13.724}, "sites": [["Fe", "3a", 0, 0, 0], ["Sc", "3b", 0, 0, 0.5], ["F", "18f", 0.0076, 0.4121, 0.7483]], "relaxed_in": "r²SCAN+U (U = 2.5 eV on Fe)", "starting_structure": "a calculated one, made by putting other elements into a structure from the Materials Project or the Crystallography Open Database and relaxing it with the learned potential PET-OMat"}, "values": {"is_altermagnet": false, "largest_spin_moment_within_a_sphere_μB": 4.12}, "ground_state": {"method": "r²SCAN+U", "program": "dft", "energy_above_hull_meV_per_atom": 8, "magnetic_order": "antiferromagnetic"}, "notes_on_the_results": {"notes": ["In the calculated order, spins are parallel out to 5.32 Å, and opposed in all of the Fe–Fe pairs at 5.51 Å and in all at 7.66 Å. The real crystal's pattern can be another.", "It isn't an altermagnet, since a translation takes one spin's atoms to the other's, which makes the two spins' bands the same at every k-point. None of the orders that were searched is one."]}}